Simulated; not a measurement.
{"formula": "NbVMo4", "space_group": "P4/mmm", "property": "Bader charges", "method": {"name": "r²SCAN, with Bader's analysis of the density", "program": "our DFT code", "known_error": "In our tests on over 100 crystals, our DFT code's and VASP's mean charges of an element differed by 0.01 e in the median, and by about 0.3 e at most, in perchlorates, where our DFT code's match a calculation with all the electrons."}, "notes": ["A Bader charge is not an oxidation state: in a salt it's usually smaller, and in an alloy it also counts how the atoms share the space.", "Our own script averages the atoms' charges, and gives any maximum of the density on a bond between two like atoms of a non-metal or metalloid to those atoms.", "Electrons between the atoms, as in an electride, count as an atom's unless the density has a maximum there."], "values": {"mean_charges_e": {"Nb": 0.59, "V": 0.69, "Mo": -0.32}, "mean_basin_volumes_Å3": {"Nb": 14.6, "V": 11.1, "Mo": 16.9}}, "structure": {"cell": {"a": 3.144, "c": 9.446}, "sites": [["Nb", "1a", 0, 0, 0], ["V", "1d", 0.5, 0.5, 0.5], ["Mo", "2g", 0, 0, 0.3384], ["Mo", "2h", 0.5, 0.5, 0.1752]], "relaxed_in": "r²SCAN", "starting_structure": "a calculated one from the Alexandria database"}, "ground_state": {"method": "r²SCAN", "program": "our DFT code", "energy_above_hull_meV_per_atom": 10, "magnetic_order": "none"}, "run_times": {"this_property": ["Our DFT code, r²SCAN single point with Bader charges (6 atoms, 968 k-points): 21 s on 4 vCPUs (AMD EPYC)."]}}